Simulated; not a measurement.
{"material": "Zn0.67Mg0.33O with In on 12.5% of the cation sites and compensating vacancies on 6.25% of the cation sites, stress-free", "series": ["Zn0.67Mg0.33O with 6 X on cation sites and 3 cation vacancies, in a cell of 48 formula units, stress-free: the element X changes", "Zn0.67Mg0.33O with 2n In on cation sites and n cation vacancies, in a cell of 48 formula units, stress-free: the number n changes"], "method": "Plane-wave PAW DFT in our DFT code, with static nuclei, in a neutral periodic cell of 48 formula units, Zn23Mg16In6O48. Structures were searched with the learned potential PET-MAD, which also proposed the steps, and relaxed on r²SCAN+rVV10's forces at the k-point (¼, ¼, ¼). Values in r²SCAN, PBEsol and LDA are each relaxed again in that functional, on its own lattice, and HSE06's are single points on the r²SCAN+rVV10 structures. Energies, gaps and charges are taken on four k-points that include Γ, after a search for lower electronic states, which also tries spin in the main method, and in the others if the gap is narrow. A gap is between the last filled and the first empty level there, a defect's included. The smooth cutoff is centred at 570 eV, or 510 eV in HSE06. The cell's size and c/a are free, and it keeps its hexagonal shape. The cations are in one fixed quasi-random arrangement. Coordinations are Hoppe's effective ones, with their weighted bond lengths. The dopants' and vacancies' sites aren't searched again in the reversed state, so it can differ in energy. Uniform reversal is a climbing elastic band on which the columns of atoms along c are held in step. The atoms are otherwise free. A barrier is its top over the starting state. That top wasn't tested for a second unstable direction, so a lower way may lie beside it. The polarisation is half the charge that a reversal moves along c, by Berry phases. Those phases, and the images' and the reversed state's energies, are at (¼, ¼, ¼). The steepest slope is the field along c at which the band's own path would run downhill throughout. Nothing is relaxed in a field, so it only estimates the intrinsic coercive field. Real films switch by nuclei and moving walls, at lower fields. The free path holds no atoms, and its barrier depends on the cell's size. It was searched with PET-MAD, on which its way between the saddles rests. The other methods have only the saddle that is highest in the main one.", "known_errors": ["The checks against measurements give mean differences, for r²SCAN+rVV10 unless another method is named. Our marks were set beforehand. A value's is in brackets, and changes between compositions or stresses have to be within 50% of their size, with 80% going the right way.", "The polarisation, against the remanent one of AlScN, AlBN, AlYN, AlGdN, GaScN and ZnMgO films: 7% off on 15 values (mark 10%); the changes are 37% off; 6 of 6 go the right way. This met our marks.", "The steepest slope of a uniform reversal's energy against its polarisation, in stress-free cells, against alloy films' coercive fields: 4.0 times as large on 9 values (mark 50%). This missed our marks. In clamped AlScN it's 6 times. Films switch by nuclei and moving walls.", "That slope's relative changes, against those of coercive fields: the changes are 39% off; 12 of 14 go the right way. This met our marks.", "Barriers have no measured values. Other dopants weren't checked, nor the effects of vacancies.", "VASP's r²SCAN+rVV10 differs by 1% on 6 barriers (of 228 meV per formula unit on average).", "In undoped crystals, on 24 barriers (of 409 meV per formula unit on average), the differences from the RPA are 3% for r²SCAN+rVV10, 4% for r²SCAN, 8% for PBEsol, 4% for LDA and 2% for HSE06.", "The free path is searched twice, the second time harder, and the lower sound one is kept. ", "Our DFT code warns that the Berry phases' mesh is coarse, but 2×2×4 k-points changed 7 polarisations by 0.2% at most.", "Another quasi-random arrangement of the dopants changed 12 uniform barriers by 4% on average, and 19 meV per formula unit at most."], "doubts": ["Some of these results are doubtful; see the notes after them."], "starting_state": {"r²SCAN+rVV10": {"a_A": 3.34, "c_A": 4.932, "c_over_a": 1.477, "mean_u": 0.4285, "least_and_most_buckling_of_a_column_A": [-0.35, 0.49], "volume_per_cation_site_A3": 23.82, "by_element": {"Zn": {"coordination": 4.0, "bond_A": 1.971, "bader_charge_e": 1.28}, "Mg": {"coordination": 4.1, "bond_A": 1.985, "bader_charge_e": 1.74}, "In": {"coordination": 4.2, "bond_A": 2.082, "bader_charge_e": 1.86}, "O": {"coordination": 3.8, "bond_A": 1.989, "bader_charge_e": -1.43}}}, "gap_eV": {"r²SCAN+rVV10": 1.63, "HSE06": 2.8}}, "uniform_reversal": {"by the layered hexagonal structure": {"motion": "Each buckled layer flattens, and buckles the other way.", "barrier_meV_per_formula_unit": {"r²SCAN+rVV10": 8.5, "HSE06": 18.0}, "polarisation_uC_per_cm2": {"r²SCAN+rVV10": 52.6}, "steepest_slope_as_a_field_there_and_back_MV_per_cm": {"r²SCAN+rVV10": [2.1, 2.5]}, "reversed_state's_energy_meV_per_formula_unit": {"r²SCAN+rVV10": 1.0}, "r²SCAN+rVV10": {"anions'_mean_travel_against_the_cations_A": 0.773, "effective_charge_of_an_anion_over_that_travel_e": -2.02, "images": {"charge_switched_uC_per_cm2": [0.0, 4.1, 9.5, 16.0, 24.3, 35.5, 50.4, 64.4, 74.6, 85.9, 94.3, 100.5, 105.1], "energy_meV_per_formula_unit": [0.0, 0.7, 2.3, 4.3, 6.1, 6.8, 5.9, 7.7, 8.6, 6.9, 4.0, 1.8, 1.0], "largest_force_left_eV_per_A": 0.03}}, "top": {"r²SCAN+rVV10": {"a_A": 3.444, "c_A": 4.538, "c_over_a": 1.318, "mean_u": 0.5333, "least_and_most_buckling_of_a_column_A": [-0.37, 0.07], "volume_per_cation_site_A3": 23.31, "by_element": {"Zn": {"coordination": 4.1, "bond_A": 2.003, "bader_charge_e": 1.29}, "Mg": {"coordination": 4.3, "bond_A": 2.007, "bader_charge_e": 1.74}, "In": {"coordination": 4.4, "bond_A": 2.085, "bader_charge_e": 1.87}, "O": {"coordination": 4.0, "bond_A": 2.016, "bader_charge_e": -1.43}}}, "gap_eV": {"r²SCAN+rVV10": 1.57, "HSE06": 2.74}}}}, "lowest_free_path_found": {"search": "PET-MAD relaxed 10 paths, towards 1 reversed state. The one that was kept, by its r²SCAN+rVV10 top, began as the route by the layered hexagonal structure, taken as a moving front. It has 2 high summits in PET-MAD, of which r²SCAN+rVV10 refined 1.", "barrier_meV_per_formula_unit": {"r²SCAN+rVV10": 2.2, "HSE06": 8.3}, "PET-MAD": {"deepest_well_on_the_way_under_both_polar_states_meV_per_formula_unit": 13}, "r²SCAN+rVV10": {"barrier_eV_per_cell": 0.11, "barrier_over_the_lowest_uniform_one": 0.26, "columns_at_the_top": {"under a fifth of the way": 1, "on their way": 6, "over four fifths of the way": 17}}, "top": {"r²SCAN+rVV10": {"a_A": 3.405, "c_A": 4.684, "c_over_a": 1.376, "mean_u": 0.5531, "least_and_most_buckling_of_a_column_A": [-0.33, 0.05], "volume_per_cation_site_A3": 23.51, "by_element": {"Zn": {"coordination": 4.0, "bond_A": 1.982, "bader_charge_e": 1.29}, "Mg": {"coordination": 4.2, "bond_A": 1.995, "bader_charge_e": 1.74}, "In": {"coordination": 4.5, "bond_A": 2.093, "bader_charge_e": 1.86}, "O": {"coordination": 3.8, "bond_A": 2.001, "bader_charge_e": -1.43}}}, "gap_eV": {"r²SCAN+rVV10": 1.64, "HSE06": 2.81}}}, "changes": {"from": "ZnO with Mg on 33.3% of the cation sites, stress-free", "the barrier to uniform reversal by the layered hexagonal structure, in meV per formula unit": {"r²SCAN+rVV10": -42.7, "HSE06": -52.0, "methods_agree_on_the_sign": "yes among these, but the wurtzite phase isn't kept in r²SCAN, PBEsol and LDA"}, "the barrier on the lowest free path found, in meV per formula unit": {"r²SCAN+rVV10": -48.9, "HSE06": -61.7, "methods_agree_on_the_sign": "yes among these, but the wurtzite phase isn't kept in r²SCAN, PBEsol and LDA", "note": "The two paths differ in kind, as only one has its rows in step at its top."}, "the polarisation that reverses by the layered hexagonal structure, in μC/cm²": {"r²SCAN+rVV10": -29.9}}, "r²SCAN+rVV10_structure_at_the_top_by_the_layered_hexagonal_structure": {"cell_A": [[10.333, 0.0, 0.0], [0.0, 11.932, 0.0], [0.0, 0.0, 9.076]], "fractional_positions": {"Zn": "0.9977 0.9956 0.9682; 0.1603 0.2486 0.9531; 0.9997 0.1627 0.2129; 0.9969 0.9940 0.4663; 0.9929 0.1589 0.7241; 0.1639 0.9192 0.2153; 0.0081 0.4974 0.4733; 0.0052 0.6665 0.7149; 0.1662 0.9189 0.7157; 0.3258 0.1644 0.2044; 0.4990 0.4185 0.2434; 0.4965 0.2387 0.4523; 0.5032 0.7525 0.9443; 0.4952 0.9117 0.2144; 0.4968 0.7510 0.4809; 0.4997 0.9214 0.7144; 0.8301 0.2455 0.9734; 0.6638 0.1639 0.2102; 0.6606 0.9995 0.4577; 0.8289 0.2356 0.4572; 0.6568 0.1661 0.7215; 0.8295 0.9170 0.2114; 0.8287 0.9267 0.7255", "Mg": "0.1678 0.4138 0.2267; 0.9984 0.4948 0.9603; 0.1632 0.7521 0.9565; 0.1665 0.7542 0.4731; 0.3297 0.9958 0.9666; 0.4971 0.2483 0.9761; 0.3313 0.9978 0.4646; 0.3370 0.1632 0.7303; 0.5043 0.4108 0.6769; 0.3335 0.6690 0.2163; 0.3331 0.5042 0.4545; 0.3370 0.6713 0.7040; 0.6625 0.9986 0.9744; 0.8278 0.4120 0.2336; 0.8241 0.7500 0.9495; 0.6516 0.6640 0.2356", "In": "0.1655 0.2540 0.4937; 0.9930 0.6678 0.2219; 0.3190 0.4920 0.9338; 0.8277 0.4148 0.6952; 0.6589 0.5017 0.9745; 0.8075 0.7440 0.5038", "O": "0.9958 0.9968 0.2348; 0.1640 0.2440 0.2437; 0.9936 0.1578 0.4869; 0.1685 0.4221 0.4550; 0.9994 0.9962 0.7373; 0.1619 0.2327 0.7258; 0.9985 0.1627 0.9848; 0.1570 0.4083 0.0030; 0.9963 0.4960 0.2292; 0.1669 0.7538 0.2389; 0.9979 0.6661 0.4776; 0.1641 0.9180 0.4836; 0.9905 0.5082 0.7397; 0.1666 0.7505 0.7283; 0.9961 0.6670 0.9878; 0.1634 0.9145 0.9852; 0.3285 0.0010 0.2328; 0.4946 0.2405 0.2188; 0.3360 0.1592 0.4979; 0.4773 0.3975 0.4656; 0.3304 0.9982 0.7372; 0.4977 0.2516 0.7464; 0.3266 0.1643 0.9722; 0.4844 0.4107 0.0037; 0.3286 0.5064 0.2462; 0.4900 0.7530 0.2367; 0.3261 0.6696 0.4806; 0.4981 0.9210 0.4795; 0.3608 0.5110 0.7245; 0.4862 0.7631 0.7273; 0.3253 0.6665 0.9823; 0.4958 0.9177 0.9867; 0.6640 0.9984 0.2237; 0.8312 0.2426 0.2304; 0.6622 0.1625 0.4858; 0.8562 0.3991 0.4697; 0.6634 0.0024 0.7462; 0.8295 0.2417 0.7376; 0.6644 0.1653 0.9834; 0.8383 0.4097 0.9939; 0.6653 0.4962 0.2098; 0.8226 0.7544 0.2415; 0.6481 0.6614 0.4539; 0.8264 0.9212 0.4891; 0.6574 0.4806 0.7512; 0.8505 0.7607 0.7301; 0.6627 0.6755 0.0023; 0.8308 0.9146 0.9832"}}, "notes_on_the_results": {"doubts": ["In r²SCAN, the wurtzite phase had 1 of its 24 columns turn over. It ended with a mean buckling of 0.37 Å, 4 columns flat, and its atoms 0.11 Å rms sideways from their sites.", "In PBEsol, the wurtzite phase had 1 of its 24 columns turn over. It ended with a mean buckling of 0.38 Å, 4 columns flat, and its atoms 0.11 Å rms sideways from their sites.", "In LDA, the wurtzite phase had 1 of its 24 columns turn over. It ended with a mean buckling of 0.36 Å, 4 columns flat, and its atoms 0.11 Å rms sideways from their sites.", "In PET-MAD the free path passes through a structure 13 meV per formula unit below both polar states. The barrier that is given counts from the start, and the climb out of that structure is larger."]}, "run_times": ["one route's r²SCAN+rVV10 relaxations and elastic bands in our DFT code, with starts and steps from PET-MAD (93 atoms): 679 s on 8 vCPUs (AMD EPYC 9755).", "a search for paths with PET-MAD, and its r²SCAN+rVV10 saddles in our DFT code, 2 runs (93 atoms): 1,362 to 4,291 s each on 16 vCPUs (Intel Xeon 6975P-C).", "r²SCAN+rVV10 single points in our DFT code, with a search for lower electronic states and Bader charges (93 atoms): 555 s on 8 vCPUs (AMD EPYC 9755).", "the phases, bands and saddle relaxed again in r²SCAN, in our DFT code, with steps from PET-MAD (93 atoms): 191 s on 8 vCPUs (AMD EPYC 9755).", "r²SCAN single points in our DFT code, with a search for lower electronic states (93 atoms): 84 s on 8 vCPUs (AMD EPYC 9755).", "the phases, bands and saddle relaxed again in PBEsol, in our DFT code, with steps from PET-MAD (93 atoms): 157 s on 8 vCPUs (AMD EPYC 9755).", "PBEsol single points in our DFT code, with a search for lower electronic states (93 atoms): 74 s on 8 vCPUs (AMD EPYC 9755).", "the phases, bands and saddle relaxed again in LDA, in our DFT code, with steps from PET-MAD (93 atoms): 145 s on 8 vCPUs (AMD EPYC 9755).", "LDA single points in our DFT code, with a search for lower electronic states (93 atoms): 51 s on 8 vCPUs (AMD EPYC 9755).", "HSE06 single points in our DFT code, with a search for lower electronic states (93 atoms): 43 s on one H100.", "r²SCAN+rVV10 single points in our DFT code, with a search for lower electronic states and Berry phases (93 atoms): 256 s on 8 vCPUs (AMD EPYC 9755)."]}